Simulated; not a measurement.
{"film": "amorphous Sn–Zn oxide (Sn:Zn = 1:1)", "defect": "one added H", "series": "Added H atoms in amorphous Sn–Zn oxide (Sn:Zn = 1:1), from site to site", "method": "Plane-wave PAW DFT in our DFT code, at the one k-point (¼, ¼, ¼) and at the film's own fixed lattice. r²SCAN found the structures, with the middle of a smooth cutoff at 330 eV in the searches and then at 540 eV. HSE06, DD-PBE0 and HISS are single points at those structures, at 510 eV. DD-PBE0 has 1/ε∞ = 0.263 of exact exchange, by the film's calculated ε∞, and HISS is a double range-separated hybrid. An even number of electrons was relaxed without spin, and then tested for a lower magnetic state in r²SCAN, but in the hybrids only at saddles with a narrow gap. \"HSE06, relaxed\" is no single point, but has each structure converged again in HSE06. At each charge DFT relaxed starting structures about the site, and for a full shell that stayed there a learned potential proposed more. The lowest form at the site was taken, which needn't be the lowest in the cell. Where hops were searched, it then settled, step by step, into any lower minimum that it reaches with its electrons kept, either over less than 0.2 eV or, if that minimum is no hop away, by a way no higher than its lowest hop. Values are for the settled form unless they say otherwise. H was searched throughout one sphere, of radius 3.5 Å about an O, so its forms lie at different places. At +1 it's a hydroxyl. At −1 it was searched as H⁻ on metal, and separately as a hydroxyl beside two electrons that metals trap within 4.2 Å of the H, and a level takes the lower of those in each method unless it says otherwise. That second search mostly began by drawing two metals together as the O between them made way, or by making room for a lone pair on any Sn, Sb or Ge. It had no learned potential, hops or settling, so how fast its form arises is unknown, and charge 0 wasn't started from it. A hop moves an O or H by over 1.5 Å to another site, or changes what an H is bonded to. It keeps any trapped electrons at every minimum and saddle on its way, and in r²SCAN has a barrier back of at least 0.15 eV. Its barrier is r²SCAN's highest saddle over the start, with no zero-point energy or correction for images. Where it has several, those within 0.1 eV of that one were tested too, and some lower ones, as where its prefactor is large. Its rate adds the waiting time over any of them that lengthens the wait by a quarter or more in some method. An untested one may still be the slowest. A rate is along that one way, and counts no time in any minimum but the start. A hop's end may fall further. A single hop may be undone, so these aren't the activation energies of diffusion. Climbing-image nudged elastic bands (NEBs) ran towards the likeliest neighbouring minima. A saddle was sought at each hump, and any that converged was relaxed down both sides, until saddles, or NEBs with no hump, joined the two ends, or a few rounds had run. The lowest hops found are given, with each sort of end in turn. Rates are from harmonic transition-state theory with quantum modes and no thermal expansion, times Skodje and Truhlar's tunnelling factor for a parabolic barrier. A prefactor is one saddle's rate divided by exp(−barrier/kT), so it includes the zero-point energy, which the barrier leaves out. Every method's rate has r²SCAN's prefactor, in which any other mode within 15 cm⁻¹ of zero counts as 15. The modes are the whole cell's, at the lower cutoff. Structures and charges are r²SCAN's. A metal counts as bonded to O and to H within 2.6 and 2.35 Å for Sn and 2.5 and 2.25 Å for Zn. A bond to O is broken or made if it passes that by 0.15 Å on both sides. Coordinates are in Å from the O, the vacant site, the H or the middle of two H.", "film's_making": "The film is modelled by 6 cubic and periodic cells of 155 atoms, with no surface and no hydrogen of their own. They're fully oxidised (Sn at +4, Zn at +2), so no cation dopes them, and they have no carriers. A learned potential cooled each from a melt, at 30 K/ps from 1,900 to 700 K, at no pressure. Its cations began mixed at random, and cells so small can't show whether they would separate. r²SCAN relaxed the cells to zero pressure, though a cube keeps a shear stress, mostly of 1 to 2 GPa, and aged them: it put a vacancy (neutral, and +2) or a proton at each O, or a hydride beside each metal atom, relaxed, undid that and relaxed again, and kept forms that were over 0.04 eV lower with no O–O or metal–metal bond. A wider search can still find lower ones. A sputtered or ALD film isn't made so, and its structure may differ.", "known_errors": "A random sample of defects was repeated, across some tens of amorphous oxides of In or Sn with various other cations. At the same structures, 55 r²SCAN barriers differed in VASP by 0.04 eV (root mean square; 5% of their mean). Against the RPA at the same structures, 227 barriers differed by 14% of their mean in r²SCAN, 8% in HSE06, 7% in DD-PBE0 and 18% in HISS (root mean squares). On average r²SCAN's were 7% lower, and HISS's 7% higher. The following tests are of the same methods in amorphous In–Ga–Zn oxides, and not in this film. At 34 sites r²SCAN's search was repeated with twice the effort and another seed. Of their 50 lowest barriers, 37 stayed within 0.05 eV. The rest moved by a median of 24%, and three several-fold, mostly as the defect began in another form. At the full cutoff and with opposite finite differences, 12 hops' r²SCAN prefactors moved by 0.08 of a decade (root mean square; 20%), but the harmonic approximation itself wasn't tested. Converged again in cells eight times as large, in r²SCAN at the lower cutoff, 61 barriers moved by 0.10 eV (root mean square; 12% of their mean), and most where the defect rearranges the film widely. Nine more had saddles whose filled level lay over r²SCAN's conduction edge or within 0.3 eV of it, and at least four of those ionised. Even with their electrons kept at the defect, the nine fell by 25% on average (17% in HSE06 at those structures), and two by over 75%. ", "lab_check": "Nothing that this method gives for defects in this film has been checked against measurements. Against six measured amorphous oxides with Sn or Mg, HSE06's gaps were on average 31% too narrow, and HISS's and DD-PBE0's 12 and 15% off (root mean squares). What follows is of the same method in oxides of In, Ga and Zn alone. We found no measurement of single hops in a film, or of H⁻'s, so only H⁺'s long-range diffusion was tested. For H⁺ in crystalline In₂O₃, HSE06's diffusivity at 450 °C was 6 times the measured one, within our bar of 30 times, but its activation energy was 44% (0.21 eV) too high, which misses our bar of 25%. In amorphous InGaZnO₄, HSE06's diffusivity (a geometric mean of eight cells) was off from four measured ones by a factor of 12 (from the logarithms' root mean square), within the bar of 30, being about 12 times too low at 100 °C and 19 times too high at 400. Its activation energy was 54% (0.44 eV) over the slope through those four, which misses the bar of 25%, and the other methods' were 46 to 68% over. The search was widened after the first comparison, in which HSE06 had a factor of 14 and 61%. The four are from one study, by way of a later paper's figure, of films rich in H whose ratio we took to be 1:1:1, and don't lie on one line: deuterium's slope up to 200 °C is 0.89 eV, and H's from 300 °C is 1.29. In crystalline ZnO, where we set no bar as measured slopes disagree, HSE06's diffusivity at 300 °C was about 85 times two measured ones, which traps may lower. Models of films' anneals and transistors' drift that were built on like calculations have missed their tests against measurements.", "cell": {"atoms": "Sn31 Zn31 O93", "side_Å": 12.39, "film's_density_g/cm³": 6.2}, "site": "cell 2, site 108, an O that was chosen at random, apart from its cell's others", "charges": [{"charge": "+1", "start": {"hydrogen_is": "a hydroxyl", "hydrogen": [{"nearest_O_Å": 1.002, "next_O_Å": 1.7, "between_those_O_Å": 2.69, "nearest_O's_metals": "Sn at 2.04 Å (6 O), Zn at 2.14 Å (5 O), Zn at 2.16 Å (5 O)", "Bader_charge_e": 0.63}]}, "search": "27 relaxations at neighbouring places, 51 NEBs and 50 saddles, after pooling with another search in this cell", "hops": [{"hop": "the proton moves to another O", "saddles_on_the_way": 3, "at_the_highest": "H turns on its O", "H_moves_Å": [3.08], "film's_change": {"furthest_move": "Zn by 0.94 Å", "move_over_0.5_Å": "1 Zn and 2 O", "bonds_broken": "1 Sn–O and 1 Zn–O", "bonds_made": "2 Zn–O"}, "saddle": {"its_unstable_mode_moves_most": "H", "hydrogen": [{"nearest_O_Å": 0.965, "next_O_Å": 2.31, "between_those_O_Å": 3.16, "nearest_O's_metals": "Zn at 1.93 Å (4 O), Sn at 2.08 Å (6 O)", "Bader_charge_e": 0.55}], "atoms_within_3.5_Å_of_the_moving_H_xyz": "H 0.00 0.00 0.00; O 0.35 0.80 -0.42; Zn 0.25 -2.02 -0.21; Zn -0.39 2.07 0.84; O -1.68 -1.58 0.03; O 1.39 -1.51 1.16; Sn 1.64 0.36 -2.00; O 1.50 -1.67 -1.81; O -2.33 1.70 1.01; Sn -2.93 -0.40 1.07; O -2.26 1.56 -1.85; O 0.34 1.92 2.76; O 3.45 0.01 -0.50", "imaginary_wavenumber_cm⁻¹": 652}, "end": {"hydrogen_is": "a hydroxyl", "hydrogen": [{"nearest_O_Å": 1.0, "next_O_Å": 1.71, "between_those_O_Å": 2.61, "nearest_O's_metals": "Zn at 1.97 Å (4 O), Sn at 2.12 Å (6 O), Zn at 2.38 Å (5 O)", "Bader_charge_e": 0.61}]}, "end_over_the_start_eV": {"r²SCAN": 0.46, "HSE06": 0.44, "DD-PBE0": 0.44, "HISS": 0.48, "HSE06, relaxed": 0.44}, "barrier_eV": {"r²SCAN": 1.03, "HSE06": 1.07, "DD-PBE0": 1.07, "HISS": 1.1, "HSE06, relaxed": 1.06}, "barrier's_range_across_methods": {"eV": 0.07, "percent_of_their_mean": 6}, "zero-point_change_eV": 0.0, "rates": {"100 °C": {"prefactor_THz": 7.5, "log10_of_the_rate_per_second": {"r²SCAN": -1.1, "HSE06": -1.5, "DD-PBE0": -1.6, "HISS": -2.0, "HSE06, relaxed": -1.5}, "range_in_decades": 0.9, "H's_rate_over_D's": 1.4}, "250 °C": {"prefactor_THz": 8.0, "log10_of_the_rate_per_second": {"r²SCAN": 2.9, "HSE06": 2.6, "DD-PBE0": 2.6, "HISS": 2.3, "HSE06, relaxed": 2.6}, "range_in_decades": 0.6, "H's_rate_over_D's": 1.3}, "400 °C": {"prefactor_THz": 8.7, "log10_of_the_rate_per_second": {"r²SCAN": 5.2, "HSE06": 4.9, "DD-PBE0": 4.9, "HISS": 4.7, "HSE06, relaxed": 5.0}, "range_in_decades": 0.5, "H's_rate_over_D's": 1.3}}}, {"hop": "the proton moves to another O", "saddles_on_the_way": 2, "at_the_highest": "H turns on its O", "H_moves_Å": [3.18], "film's_change": {"furthest_move": "Zn by 1.14 Å", "move_over_0.5_Å": "1 Zn and 3 O", "bonds_broken": "1 Sn–O and 1 Zn–O", "bonds_made": "3 Zn–O"}, "saddle": {"its_unstable_mode_moves_most": "H", "hydrogen": [{"nearest_O_Å": 0.965, "next_O_Å": 2.36, "between_those_O_Å": 2.82, "nearest_O's_metals": "Sn at 2.01 Å (5 O), Zn at 2.05 Å (5 O)", "Bader_charge_e": 0.52}], "atoms_within_3.5_Å_of_the_moving_H_xyz": "H 0.00 0.00 0.00; O -0.10 -0.37 0.88; Zn 1.45 1.03 -0.79; Sn -1.28 -1.88 0.30; O -0.45 -1.68 -1.59; O 0.71 2.17 0.59; Zn -0.55 1.36 1.88; O -2.39 0.82 -0.20; O 2.43 -0.59 -0.74; O 0.18 1.30 -2.36; Zn -1.67 1.71 -1.83; Zn -0.12 -0.46 -3.19; O -1.93 -1.87 2.19", "imaginary_wavenumber_cm⁻¹": 354}, "end": {"hydrogen_is": "a hydroxyl", "hydrogen": [{"nearest_O_Å": 1.031, "next_O_Å": 1.49, "between_those_O_Å": 2.51, "nearest_O's_metals": "Zn at 2.05 Å (5 O), Sn at 2.13 Å (6 O), Sn at 2.26 Å (6 O)", "Bader_charge_e": 0.61}]}, "end_over_the_start_eV": {"r²SCAN": 0.75, "HSE06": 0.63, "DD-PBE0": 0.63, "HISS": 0.62, "HSE06, relaxed": 0.64}, "barrier_eV": {"r²SCAN": 1.18, "HSE06": 1.12, "DD-PBE0": 1.12, "HISS": 1.06, "HSE06, relaxed": 1.11}, "barrier's_range_across_methods": {"eV": 0.12, "percent_of_their_mean": 11}, "zero-point_change_eV": 0.03, "rates": {"100 °C": {"prefactor_THz": 4.1, "log10_of_the_rate_per_second": {"r²SCAN": -3.3, "HSE06": -2.5, "DD-PBE0": -2.5, "HISS": -1.7, "HSE06, relaxed": -2.4}, "range_in_decades": 1.6, "H's_rate_over_D's": 1.2}, "250 °C": {"prefactor_THz": 5.5, "log10_of_the_rate_per_second": {"r²SCAN": 1.4, "HSE06": 2.0, "DD-PBE0": 2.0, "HISS": 2.5, "HSE06, relaxed": 2.0}, "range_in_decades": 1.1, "H's_rate_over_D's": 1.1}, "400 °C": {"prefactor_THz": 6.6, "log10_of_the_rate_per_second": {"r²SCAN": 4.0, "HSE06": 4.4, "DD-PBE0": 4.5, "HISS": 4.9, "HSE06, relaxed": 4.5}, "range_in_decades": 0.9, "H's_rate_over_D's": 1.2}}}, {"hop": "the proton moves to another O", "saddles_on_the_way": 3, "H_moves_Å": [2.55], "film's_change": {"furthest_move": "Zn by 0.93 Å", "move_over_0.5_Å": "1 Zn and 1 O", "bonds_broken": "1 Sn–O and 1 Zn–O", "bonds_made": "2 Zn–O"}, "saddle": {"its_unstable_mode_moves_most": "H", "hydrogen": [{"nearest_O_Å": 1.231, "next_O_Å": 1.25, "between_those_O_Å": 2.46, "nearest_O's_metals": "Sn at 2.10 Å (6 O), Sn at 2.14 Å (5 O), Zn at 2.17 Å (4 O)", "Bader_charge_e": 0.6}], "atoms_within_3.5_Å_of_the_moving_H_xyz": "H 0.00 0.00 0.00; O -1.10 -0.28 -0.48; O 1.14 0.45 0.23; Zn 0.14 2.18 0.48; O -0.94 1.15 1.85; Sn 1.86 -0.61 -1.40; O 0.94 -2.22 -0.64; Sn -2.16 -0.31 1.38; Zn -0.99 0.96 -2.25; Sn -1.12 -2.33 -0.94; O 0.80 0.27 -2.82; O -0.87 2.63 -1.31; O -1.65 -2.35 1.20; Sn 2.84 -0.13 1.66", "imaginary_wavenumber_cm⁻¹": 1010}, "end": {"hydrogen_is": "a hydroxyl", "hydrogen": [{"nearest_O_Å": 0.991, "next_O_Å": 1.86, "between_those_O_Å": 2.83, "nearest_O's_metals": "Sn at 2.13 Å (6 O), Sn at 2.21 Å (5 O), Zn at 2.23 Å (4 O)", "Bader_charge_e": 0.6}]}, "end_over_the_start_eV": {"r²SCAN": 1.05, "HSE06": 0.97, "DD-PBE0": 0.97, "HISS": 0.97, "HSE06, relaxed": 0.97}, "barrier_eV": {"r²SCAN": 1.27, "HSE06": 1.23, "DD-PBE0": 1.24, "HISS": 1.31, "HSE06, relaxed": 1.22}, "barrier's_range_across_methods": {"eV": 0.08, "percent_of_their_mean": 7}, "zero-point_change_eV": -0.09, "rates": {"100 °C": {"prefactor_THz": 220.0, "log10_of_the_rate_per_second": {"r²SCAN": -2.8, "HSE06": -2.2, "DD-PBE0": -2.4, "HISS": -3.3, "HSE06, relaxed": -2.2}, "range_in_decades": 1.1, "H's_rate_over_D's": 4.2}, "250 °C": {"prefactor_THz": 75.0, "log10_of_the_rate_per_second": {"r²SCAN": 1.7, "HSE06": 2.1, "DD-PBE0": 2.0, "HISS": 1.3, "HSE06, relaxed": 2.1}, "range_in_decades": 0.8, "H's_rate_over_D's": 2.7}, "400 °C": {"prefactor_THz": 45.0, "log10_of_the_rate_per_second": {"r²SCAN": 4.1, "HSE06": 4.5, "DD-PBE0": 4.4, "HISS": 3.9, "HSE06, relaxed": 4.5}, "range_in_decades": 0.6, "H's_rate_over_D's": 2.2}}}], "notes": ["It also shifts to and from a neighbouring place, over less than 0.2 eV and with too low a barrier back to count as a hop."]}, {"charge": "−1", "start": {"hydrogen_is": "H on metal", "hydrogen": [{"nearest_O_Å": 2.421, "its_metals": "Zn at 1.60 Å (3 O), Zn at 2.00 Å (4 O)", "Bader_charge_e": -0.43}]}, "search": "22 relaxations at neighbouring places, 14 NEBs and 19 saddles", "ionising": "It can give electrons to the conduction band, as it becomes a hydroxyl. In r²SCAN the lowest such way found has its top 0.99 eV over the start. That is only an upper bound, and has no rate, since the band lies well over its true edge at this k-point.", "hops": [{"hop": "H moves among the metals", "saddles_on_the_way": 2, "H_moves_Å": [3.67], "film's_change": {"furthest_move": "Zn by 1.12 Å", "move_over_0.5_Å": "3 Zn and 4 O", "bonds_broken": "1 Sn–O and 1 Zn–O", "bonds_made": "4 Zn–O"}, "saddle": {"its_unstable_mode_moves_most": "H", "hydrogen": [{"nearest_O_Å": 2.253, "its_metals": "Zn at 1.66 Å (4 O), Zn at 1.78 Å (3 O)", "Bader_charge_e": -0.44}], "atoms_within_3.5_Å_of_the_moving_H_xyz": "H 0.00 0.00 0.00; Zn -0.65 0.54 -1.43; Zn 1.28 -1.09 -0.59; O 0.61 -1.83 1.16; O 2.06 1.26 0.52; Sn -0.78 -0.82 2.30; O -0.85 2.38 -0.49; O 0.18 -1.19 -2.30; O -2.55 0.33 -0.82; O 0.22 0.87 2.68; Zn -2.44 1.78 0.53; Sn 0.84 2.96 0.43; O -2.27 0.60 2.25; O 0.17 1.40 -2.97; Zn -2.94 -1.52 -0.24; O -1.63 -2.75 -0.88; O -2.07 -2.22 1.62", "imaginary_wavenumber_cm⁻¹": 104}, "end": {"hydrogen_is": "H on metal", "hydrogen": [{"nearest_O_Å": 2.305, "its_metals": "Sn at 1.79 Å (5 O), Zn at 2.07 Å (4 O)", "Bader_charge_e": -0.45}]}, "end_over_the_start_eV": {"r²SCAN": 0.3, "HSE06": 0.25, "DD-PBE0": 0.25, "HISS": 0.28, "HSE06, relaxed": 0.25}, "barrier_eV": {"r²SCAN": 0.7, "HSE06": 0.65, "DD-PBE0": 0.66, "HISS": 0.65, "HSE06, relaxed": 0.66}, "barrier's_range_across_methods": {"eV": 0.05, "percent_of_their_mean": 7}, "zero-point_change_eV": -0.01, "rates": {"100 °C": {"prefactor_THz": 5.0, "log10_of_the_rate_per_second": {"r²SCAN": 3.2, "HSE06": 3.9, "DD-PBE0": 3.8, "HISS": 3.9, "HSE06, relaxed": 3.8}, "range_in_decades": 0.7, "H's_rate_over_D's": 1.0}, "250 °C": {"prefactor_THz": 5.1, "log10_of_the_rate_per_second": {"r²SCAN": 6.0, "HSE06": 6.4, "DD-PBE0": 6.4, "HISS": 6.4, "HSE06, relaxed": 6.4}, "range_in_decades": 0.5, "H's_rate_over_D's": 1.0}, "400 °C": {"prefactor_THz": 5.1, "log10_of_the_rate_per_second": {"r²SCAN": 7.5, "HSE06": 7.8, "DD-PBE0": 7.8, "HISS": 7.8, "HSE06, relaxed": 7.8}, "range_in_decades": 0.4, "H's_rate_over_D's": 1.0}}}, {"hop": "H moves among the metals", "saddles_on_the_way": 1, "H_moves_Å": [2.97], "film's_change": {"furthest_move": "Zn by 1.10 Å", "move_over_0.5_Å": "2 Zn and 2 O", "bonds_broken": "2 Zn–O", "bonds_made": "1 Zn–O"}, "saddle": {"its_unstable_mode_moves_most": "H", "hydrogen": [{"nearest_O_Å": 2.033, "its_metals": "Zn at 1.58 Å (4 O), Zn at 2.14 Å (4 O), Sn at 2.25 Å (6 O)", "Bader_charge_e": -0.41}], "atoms_within_3.5_Å_of_the_moving_H_xyz": "H 0.00 0.00 0.00; Zn -1.13 -0.36 -1.03; O 1.72 0.47 0.98; Zn 1.38 -1.55 0.49; Sn 0.21 2.11 0.74; O -0.45 -2.10 1.00; O -1.57 1.80 -0.10; O -0.47 0.73 -2.60; O -0.54 -1.93 -2.08; O 1.38 2.58 -0.83; O -0.33 0.04 3.09; O -3.06 -0.44 -0.47; Zn -3.01 1.00 0.89; Zn 3.31 0.80 -0.22", "imaginary_wavenumber_cm⁻¹": 294}, "end": {"hydrogen_is": "H on metal", "hydrogen": [{"nearest_O_Å": 2.224, "its_metals": "Zn at 1.78 Å (4 O), Sn at 1.84 Å (5 O)", "Bader_charge_e": -0.39}]}, "end_over_the_start_eV": {"r²SCAN": 0.8, "HSE06": 0.79, "DD-PBE0": 0.8, "HISS": 0.85, "HSE06, relaxed": 0.78}, "barrier_eV": {"r²SCAN": 1.06, "HSE06": 1.08, "DD-PBE0": 1.09, "HISS": 1.16, "HSE06, relaxed": 1.08}, "barrier's_range_across_methods": {"eV": 0.1, "percent_of_their_mean": 9}, "zero-point_change_eV": -0.03, "rates": {"100 °C": {"prefactor_THz": 23.0, "log10_of_the_rate_per_second": {"HSE06": -1.2, "DD-PBE0": -1.4, "HISS": -2.3, "HSE06, relaxed": -1.2}, "range_in_decades": 1.2, "H's_rate_over_D's": 1.2}, "250 °C": {"prefactor_THz": 21.0, "log10_of_the_rate_per_second": {"HSE06": 3.0, "DD-PBE0": 2.8, "HISS": 2.1, "HSE06, relaxed": 3.0}, "range_in_decades": 0.8, "H's_rate_over_D's": 1.2}, "400 °C": {"prefactor_THz": 21.0, "log10_of_the_rate_per_second": {"HSE06": 5.3, "DD-PBE0": 5.2, "HISS": 4.6, "HSE06, relaxed": 5.3}, "range_in_decades": 0.6, "H's_rate_over_D's": 1.2}}, "notes": ["At the saddle, in r²SCAN, the highest filled level lies over the conduction edge or within 0.3 eV of it, so in a larger cell the band may take its electrons."]}]}], "note_on_the_runs": "A run of rough relaxations has up to four, with the time of all and the steps of the longest.", "run_times": ["rough r²SCAN relaxations of a search, in our DFT code, 14 runs (156 atoms): 263 to 1,433 s each on 4 vCPUs (AMD EPYC, Intel Xeon).", "rough r²SCAN bands, with their saddles and descents, in our DFT code, 65 runs (156 atoms): 197 to 8,065 s each on 4 vCPUs (AMD EPYC, Intel Xeon).", "r²SCAN saddle search and single point, in our DFT code, 7 runs (156 atoms): 187 to 533 s each on 8 vCPUs (AMD EPYC, Intel Xeon).", "a rough r²SCAN saddle and its descents, in our DFT code, 2 runs (156 atoms): 435 to 465 s each on 4 vCPUs (AMD EPYC 9755).", "single points in HSE06, DD-PBE0, HISS, with the search for lower states, in our DFT code, 6 runs (156 atoms): 36 to 52 s each on one H100.", "HSE06 saddle search and single point, in our DFT code, 3 runs (156 atoms): 27 to 33 s each on one H100.", "r²SCAN relaxation and single point, in our DFT code, 5 runs (156 atoms): 282 to 447 s each on 8 vCPUs (AMD EPYC, AMD EPYC 9755, Intel Xeon).", "HSE06 relaxation and single point, in our DFT code, 5 runs (156 atoms): 20 to 31 s each on one H100.", "the whole cell's rough r²SCAN force constants, by finite differences, in our DFT code, 7 runs (156 atoms): 157 to 181 s each on one H100.", "HSE06 saddle search and single point, in our DFT code, 2 runs (156 atoms): 645 to 1,075 s each on 16 vCPUs (AMD EPYC).", "single points in HSE06, DD-PBE0, HISS, with the search for lower states, in our DFT code, 3 runs (156 atoms): 664 to 1,459 s each on 16 vCPUs (AMD EPYC, Intel Xeon).", "single points in HSE06, DD-PBE0, HISS, with the search for lower states, in our DFT code (156 atoms): 1,125 s on 32 vCPUs (AMD EPYC)."]}